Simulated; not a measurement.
{"formula": "La4RuBi2", "space_group": "I4/mmm", "property": "Mössbauer parameters", "of": {"nucleus": "99Ru"}, "method": {"name": "r²SCAN+rVV10", "program": "dft", "known_error": "In our tests its isomer shifts missed 11 measured ones by 0.06 mm/s on average, of a range of 1.9."}, "notes": ["The parameters are for atoms at rest. Velocities are for the γ ray of 89.4 keV. The coupling is eQVzz, for the excited level's tabulated quadrupole moment Q of +231 mb (Stone, IAEA, INDC(NDS)-0833, 2021).", "The isomer shift is against Ru metal, from the density at the nucleus by a straight line that is fitted to the measured shifts of 11 sites. Four of those are complex ions, which we calculated in salts of our own choice. We haven't compared this nucleus's calculated couplings with measured ones.", "Spin–orbit coupling is left out, which can move the gradients at and beside Bi. In our tests it moved some heavy elements' by next to nothing, and Bi's in Bi₂Se₃ by over half."], "values": {"sites": {"Ru": {"isomer_shift_mm_per_s": 0.08, "quadrupole_coupling_mm_per_s": -1.18, "Vzz_1e21_V_per_m2": -15.2, "asymmetry": 0, "Vzz_axis": "along c"}}}, "structure": {"cell": {"a": 5.169, "c": 17.611}, "sites": [["La", "4c", 0, 0.5, 0], ["La", "4e", 0, 0, 0.1719], ["Ru", "2a", 0, 0, 0], ["Bi", "4e", 0, 0, 0.3596]], "relaxed_in": "r²SCAN+rVV10", "starting_structure": "a calculated one from the Alexandria database"}, "ground_state": {"method": "r²SCAN+rVV10", "program": "dft", "energy_above_hull_meV_per_atom": 99, "magnetic_order": "none"}, "notes_on_the_results": {"notes": ["By Löwdin's projections, Ru's d orbitals hold 7.47 electrons, and dxy + dx²−y² − (dxz + dyz)/2 − dz² is −0.08, with z along the axis of Vzz. These counts move charge from anions to cations, so they compare only between sites with like neighbours, and to about 0.03 electron. A positive imbalance makes Vzz more positive, but uneven p orbitals, which aren't counted, often outweigh it."]}, "run_times": {"this_property": ["r²SCAN+rVV10 single point with electric field gradients, 2 runs (7 atoms): 12 s (800 k-points) and 28 s (1,728 k-points) on 16 vCPUs (Intel Xeon).", "r²SCAN+rVV10 single point (7 atoms, 392 k-points): 30 s on 4 vCPUs (Intel Xeon).", "Together these used 13 vCPU-minutes."]}}